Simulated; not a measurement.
{"formula": "CaPd3Ga5", "space_group": "Cmcm", "property": "electric field gradients and quadrupole couplings", "method": {"name": "r²SCAN", "program": "our DFT code", "known_error": "In our tests on 74 crystals, 83 quadrupole couplings of various elements lay typically 10% from the measured ones, and within 25% four times in five, though small ones can be far off."}, "notes": ["The gradients are for atoms at rest. Vzz is the tensor's principal value of largest size. A coupling is the size of eQVzz/h, for the isotope's tabulated quadrupole moment Q (Stone, IAEA, INDC(NDS)-0833, 2021). A site's number counts its element's sites in the structure's order."], "caution": "Some of these results are doubtful; see the notes after them.", "structure": {"cell": {"a": 4.014, "b": 12.858, "c": 12.742}, "sites": [["Ca", "4c", 0, 0.1483, 0.25], ["Pd", "4c", 0, 0.8484, 0.25], ["Pd", "8f", 0, 0.3958, 0.5516], ["Ga", "4a", 0, 0, 0], ["Ga", "8f", 0, 0.2037, 0.5578], ["Ga", "8f", 0, 0.4302, 0.1511]], "relaxed_in": "r²SCAN", "starting_structure": "a guess, made by putting other elements into a known structure and scaling its cell"}, "values": {"sites": {"Ca": {"Vzz_1e21_V_per_m2": 1.44, "asymmetry": 0.48, "isotope": "43Ca", "quadrupole_coupling_size_MHz": 1.42, "highest_NQR_line_MHz": 0.297}, "Pd1": {"Vzz_1e21_V_per_m2": 6.45, "asymmetry": 0.95, "isotope": "105Pd", "quadrupole_coupling_size_MHz": 103, "highest_NQR_line_MHz": 27.5}, "Pd2": {"Vzz_1e21_V_per_m2": -3.98, "asymmetry": 0.36, "isotope": "105Pd", "quadrupole_coupling_size_MHz": 63.6, "highest_NQR_line_MHz": 18.6}, "Ga1": {"Vzz_1e21_V_per_m2": 13.3, "asymmetry": 0.17, "Vzz_axis": "at 89° to its shortest bond (to Pd)", "isotope": "69Ga", "quadrupole_coupling_size_MHz": 55.1, "highest_NQR_line_MHz": 27.7}, "Ga2": {"Vzz_1e21_V_per_m2": 5.28, "asymmetry": 0.81, "Vzz_axis": "along a", "isotope": "69Ga", "quadrupole_coupling_size_MHz": 21.8, "highest_NQR_line_MHz": 12.0}, "Ga3": {"Vzz_1e21_V_per_m2": -5.69, "asymmetry": 0.41, "Vzz_axis": "at 41° to its shortest bond (to Ga)", "isotope": "69Ga", "quadrupole_coupling_size_MHz": 23.5, "highest_NQR_line_MHz": 12.1}}}, "ground_state": {"method": "r²SCAN", "program": "our DFT code", "energy_above_hull_meV_per_atom": 108, "magnetic_order": "none"}, "notes_on_the_results": {"notes": ["By Löwdin's projections, Ga1's p orbital along the axis of Vzz holds 0.54 electrons, and the two across it 0.79 each on average; Ga2's p orbital along the axis of Vzz holds 0.65 electrons, and the two across it 0.79 each on average; Ga3's p orbital along the axis of Vzz holds 0.82 electrons, and the two across it 0.70 each on average. These counts move charge from anions to cations, so they compare only between sites with like neighbours, and to about 0.03 electron. In our tests such counts followed large changes of a gradient, but not always those of about 10%.", "The gradient at Pd1 and Pd2 is what is left of large parts that cancel. In our repeats of gradients over 0.3 × 10²¹ V/m² that passed our other checks, our DFT code's and VASP's sizes differed by over a quarter at 3 of 36 sites of Pd and 12 of 55 of Pt.", "At Ca, Pd1 and Pd2, a coarser mesh of k-points may change the gradient by up to a quarter, or by 0.04 × 10²¹ V/m² where it is small.", "Where the asymmetry is near 1, Vzz's sign and axis say little."]}, "run_times": {"this_property": ["Our DFT code, r²SCAN single point with electric field gradients, 2 runs (18 atoms): 37 s (288 k-points) and 47 s (640 k-points) on 16 vCPUs (Intel Xeon).", "Our DFT code, r²SCAN single point (18 atoms, 288 k-points): 57 s on 16 vCPUs (Intel Xeon).", "Together these used 38 vCPU-minutes."]}}